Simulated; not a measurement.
{"formula": "LaCu3S3", "space_group": "R-3", "property": "band gap under pressure", "method": {"name": "r²SCAN, from cells of slightly less and more volume with the shape and atoms relaxed, at 0 K", "program": "dft", "known_error": "In our tests of r²SCAN on nine mostly stiff crystals without moments, the gap's dE/d ln V was on average 1.0 eV from the measured one and its dE/dP 7 meV per GPa, though a soft crystal's error per GPa can be many times that."}, "notes": ["The remaining notes are on the crystal's structure and ground state.", "r²SCAN puts Cu's and Ag's filled d levels too high, so such a compound's gap is typically 0.6 to 1.1 eV too narrow, and can close."], "caution": "Some of these results are doubtful; see the notes after them.", "structure": {"cell": {"a": 6.753, "c": 20.017}, "sites": [["La", "6c", 0, 0, 0.1665], ["Cu", "18f", -0.0002, 0.3397, 0.6244], ["S", "18f", 0.0004, 0.3307, 0.4106]], "relaxed_in": "r²SCAN", "starting_structure": "a calculated one, made by putting other elements into a structure from the Materials Project or the Crystallography Open Database and relaxing it with the learned potential PET-OMat"}, "values": {"gap_slope_with_pressure_meV_per_GPa": -9.7, "gap_slope_with_log_volume_eV": 0.76, "least_direct_gap_slope_with_log_volume_eV": -1.22, "hydrostatic_bulk_modulus_GPa": 78.7}, "ground_state": {"method": "r²SCAN", "program": "dft", "energy_above_hull_meV_per_atom": 38, "band_gap_eV": 1.41, "magnetic_order": "none"}, "notes_on_the_results": {"notes": ["With 2% less and more volume (steps of 0.02 in ln V), and the shape and atoms relaxed, the pressure changes by +1.64 and −1.51 GPa, which is a bulk modulus of 78.7 GPa. Each 1% of volume changes a by 0.35% and c by 0.29%.", "The r²SCAN gap changes by −15 meV when squeezed and by +16 meV when stretched, so dE/d ln V is 0.76 eV and dE/dP is −9.7 meV per GPa.", "The least direct gap changes by +22 meV when squeezed and by −27 meV when stretched, so its dE/d ln V is −1.22 eV and its dE/dP is 15.5 meV per GPa.", "A slope of under 1 eV in the volume is within the method's error, so even its sign is unsure."]}, "run_times": {"this_property": ["r²SCAN relaxation in a fixed cell, 5 runs (14 atoms, 196 k-points): from 9 s (1 step) to 22 s (4 steps) on 16 vCPUs (AMD EPYC), summing to 74 s.", "r²SCAN single point with band energies, 3 runs (14 atoms, 50 k-points, bands at 36 k-points): 19 to 20 s each on 4 vCPUs (AMD EPYC), summing to 58 s.", "Together these used 24 vCPU-minutes."]}}